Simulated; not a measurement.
{"material": "amorphous SiO₂/largely crystalline HfO₂ with an oxide layer of 75% Ga and 25% Be", "family": "dipole layers between amorphous silica and largely crystalline hafnia", "design": {"dopant": "Be", "codopant": "Ga", "share": 75}, "added_cations_1e14_per_cm2": {"Be": 1.81, "Ga": 5.44}, "method": "Learned potentials made this structure. NEP89 quenched the two films, and PET-MAD relaxed them, and then, with every mass set to 25 u, melted the middle of the stack at 5000 K, held it at 3200 K for 4.5 ps, cooled it to 1400 K in 9 ps and then to 100 K, and relaxed it. r²SCAN at 500 eV (PAW, Γ point, dipole correction) then relaxed it for up to 12 steps, towards 0.12 eV/Å. Atoms tagged 0 stayed where the potentials put them, and those tagged 2 moved as one body. The undoped stacks' and crystalline oxides' values were calculated beforehand in the DFT code, with the same PAW files. A threshold shift is the vacuum step of a blank, which is the same stack with a layer of HfO₂, less this stack's.", "check_against_measurements": "This method missed its check: for six elements, differences between mean shifts were 0.32 V off, where 0.25 was allowed and predicting no change gives 0.44. That supports a large change's direction, and not its size. The other quantities are unchecked. No measured shift was compared for Be. No measured shift was compared for Ga.", "limits": "There is no silicon channel, gate metal or fixed charge, and the layer was put at the interface by hand. The potentials have no explicit long-range electrostatics. PET-MAD's energies favour large dipoles more than r²SCAN's do, so it probably exaggerates differences between layers. The slab's free faces can set its gap. The melt's height is fixed by an assumed volume for each oxide, which the added thickness mostly repeats.", "note": "This is one small glass. Its step scatters from glass to glass by 0.6 to 1.2 V, depending on the layer, so only the mean of many is a prediction. A state's shares are as the DFT code divides it among the atoms, and another division would give other shares.", "zero_of_the_shifts": "The blank only adds HfO₂ to HfO₂, which should shift nothing, yet its vacuum step lies 0.26 ± 0.05 V from that of the stack with no layer, for an unknown cause. So the zero of these shifts is unsure by about that much, and those from the blank were mostly more negative than the measured ones.", "threshold_shift_of_all_cells_V": {"mean": 0.163, "standard_error": 0.08, "cells": 128, "mean_from_the_stack_with_no_layer": 0.428}, "r2SCAN": {"vacuum_step_hafnia_less_silica_eV": -0.972, "slab_gap_eV": 3.814, "highest_filled_state_shares": {"O": 0.94, "Si": 0.0, "Hf": 0.05, "Ga": 0.01, "Be": 0.0}, "lowest_empty_state_shares": {"O": 0.55, "Si": 0.05, "Hf": 0.09, "Ga": 0.3, "Be": 0.01}, "threshold_shift_V": -0.587, "largest_force_left_eV_per_angstrom": 0.054, "dopants": {"Be": {"effective_coordination_number": 3.31, "oxygen_bond_angstrom": 1.587, "share_of_its_oxygens_on_Si": 0.57, "share_of_its_oxygens_on_Hf": 0.71}, "Ga": {"effective_coordination_number": 3.74, "oxygen_bond_angstrom": 1.845, "share_of_its_oxygens_on_Si": 0.45, "share_of_its_oxygens_on_Hf": 0.7}}, "Si_O_Si_bridges": 36, "oxygens_on_one_Si": 24, "O_O_bonds": 0}, "structure_from_the_learned_potentials": {"cell_angstrom": [10.5, 10.5, 28.0], "elements": "O O Si O O O O Si Si O O Si O O O Si O O Si Si Si O O Si O O O Si O O Si Si O O O O O Si Si O O O Si Si O O Si O O Si O O O O O O O O O Si O Si Si O O O O Si Si O O Si O Hf O Hf O Hf Hf O O Hf Hf O O O O Hf O O O O O O O Hf O Hf O Hf O Hf O O Hf O O Hf O O O Hf O Hf O O O O O Hf O O O Hf O O O O Hf Hf O Hf Hf Hf O O O Hf O O O O O Hf Ga Be O O Be O Ga Ga Ga O O O O O Ga Ga O O O", "tags": "0111010001010011100100100000110011000100101011101110101000011010111101111122111211212222112221121111121221112222222211111211121212211212222112221111111111111111111", "positions_angstrom": [[2.293, 9.936, 7.01], [8.042, 0.323, 9.394], [6.68, 0.585, 11.886], [2.73, 5.387, 10.672], [10.026, 10.475, 7.216], [9.392, 8.196, 10.961], [7.614, 9.796, 5.907], [3.198, 8.731, 6.416], [0.568, 2.601, 8.484], [5.816, 0.64, 13.218], [9.346, 1.275, 5.119], [1.307, 4.621, 10.756], [1.461, 1.271, 8.491], [9.196, 4.045, 5.25], [4.611, 5.06, 14.241], [6.617, 6.279, 9.604], [1.362, 8.907, 11.831], [6.15, 9.936, 8.062], [1.002, 10.329, 7.91], [6.307, 2.712, 16.99], [3.392, 6.002, 7.292], [3.493, 7.612, 7.569], [1.603, 10.331, 14.023], [0.441, 7.893, 5.616], [5.853, 1.203, 6.101], [0.282, 7.858, 7.257], [1.754, 5.787, 7.359], [6.083, 5.442, 6.558], [10.047, 0.232, 11.118], [5.698, 0.493, 10.578], [0.398, 6.431, 8.068], [9.341, 2.633, 6.039], [7.992, 5.502, 10.05], [4.071, 3.16, 10.438], [2.081, 8.043, 5.344], [0.166, 2.857, 6.942], [4.703, 9.292, 5.934], [4.029, 4.7, 9.908], [6.062, 10.117, 6.446], [10.09, 9.16, 5.035], [1.839, 5.076, 14.57], [6.029, 2.026, 8.562], [3.37, 4.814, 15.238], [9.2, 10.286, 5.81], [0.792, 9.398, 9.264], [1.23, 3.804, 9.336], [0.206, 9.288, 10.771], [9.614, 5.577, 7.472], [6.959, 7.242, 13.387], [8.985, 1.212, 10.378], [9.75, 2.312, 9.482], [6.267, 6.156, 8.001], [4.68, 9.424, 17.243], [4.55, 5.86, 6.091], [0.005, 5.123, 11.686], [10.116, 6.56, 5.104], [7.469, 5.895, 5.785], [5.995, 3.833, 6.562], [8.076, 2.392, 7.019], [6.439, 0.567, 9.155], [2.763, 0.594, 11.752], [9.087, 5.544, 5.895], [8.433, 2.397, 14.972], [3.85, 4.76, 8.262], [3.439, 5.705, 16.594], [6.873, 2.352, 15.483], [6.814, 7.783, 10.113], [1.853, 2.72, 16.237], [6.465, 2.39, 7.044], [8.98, 0.811, 14.961], [0.465, 6.368, 9.647], [2.432, 9.827, 12.72], [5.176, 1.728, 17.607], [8.333, 0.591, 18.819], [4.698, 0.558, 20.956], [8.19, 1.82, 22.535], [8.174, 9.732, 17.254], [1.22, 5.874, 18.748], [0.967, 0.504, 18.718], [6.436, 2.971, 22.964], [2.953, 4.686, 19.285], [5.748, 9.103, 13.615], [9.936, 4.405, 21.432], [9.979, 1.895, 19.445], [4.697, 5.808, 20.95], [9.943, 0.529, 22.909], [1.187, 0.563, 20.951], [4.692, 7.067, 22.532], [5.191, 7.064, 17.93], [10.273, 7.175, 19.308], [9.946, 8.22, 22.962], [8.193, 8.536, 21.149], [4.695, 8.534, 21.143], [8.955, 3.087, 13.574], [1.996, 1.228, 16.869], [4.691, 1.82, 22.535], [6.517, 10.067, 19.278], [0.474, 0.222, 15.558], [9.901, 9.777, 19.283], [4.766, 5.26, 18.512], [10.002, 1.157, 17.25], [1.188, 1.82, 22.534], [7.256, 9.535, 12.073], [1.187, 3.287, 21.142], [1.189, 7.071, 22.529], [2.824, 10.262, 19.26], [9.445, 8.683, 15.299], [0.159, 4.051, 13.614], [6.447, 0.53, 22.906], [4.69, 3.282, 21.14], [2.94, 5.778, 22.894], [9.943, 9.657, 21.435], [8.186, 5.813, 20.952], [2.939, 4.401, 21.43], [8.188, 3.286, 21.144], [1.182, 5.811, 20.949], [6.578, 4.843, 19.34], [0.88, 2.46, 14.914], [7.621, 2.389, 18.014], [6.498, 8.289, 16.938], [0.189, 6.482, 16.938], [2.94, 8.218, 22.96], [0.838, 9.502, 17.176], [4.692, 0.23, 18.725], [5.662, 4.173, 17.04], [6.441, 5.778, 22.908], [1.12, 3.689, 17.348], [6.44, 8.22, 22.965], [3.403, 7.823, 16.77], [6.446, 9.653, 21.438], [8.198, 0.562, 20.953], [9.803, 8.205, 17.743], [9.687, 3.152, 17.848], [6.439, 4.405, 21.434], [7.918, 7.388, 18.18], [9.938, 2.972, 22.962], [2.94, 0.528, 22.902], [8.192, 7.068, 22.536], [2.939, 2.969, 22.96], [2.446, 7.341, 18.43], [5.019, 7.791, 15.289], [1.192, 8.537, 21.138], [9.937, 5.779, 22.904], [2.943, 9.653, 21.435], [2.949, 2.274, 11.459], [7.75, 8.551, 10.98], [6.874, 9.466, 15.225], [5.35, 5.522, 10.326], [8.302, 9.94, 15.582], [7.889, 1.643, 11.531], [8.504, 7.215, 14.543], [5.89, 6.255, 14.648], [0.862, 6.622, 15.231], [1.55, 3.4, 11.97], [7.304, 6.574, 15.84], [9.921, 6.01, 14.173], [9.107, 3.484, 15.986], [9.681, 4.702, 19.14], [9.43, 6.318, 10.68], [8.157, 5.876, 19.127], [3.823, 9.079, 13.061], [2.124, 7.865, 15.286], [3.271, 3.26, 15.7]]}, "structure_after_r2SCAN": {"cell_angstrom": [10.5, 10.5, 28.0], "elements": "O O Si O O O O Si Si O O Si O O O Si O O Si Si Si O O Si O O O Si O O Si Si O O O O O Si Si O O O Si Si O O Si O O Si O O O O O O O O O Si O Si Si O O O O Si Si O O Si O Hf O Hf O Hf Hf O O Hf Hf O O O O Hf O O O O O O O Hf O Hf O Hf O Hf O O Hf O O Hf O O O Hf O Hf O O O O O Hf O O O Hf O O O O Hf Hf O Hf Hf Hf O O O Hf O O O O O Hf Ga Be O O Be O Ga Ga Ga O O O O O Ga Ga O O O", "tags": "0111010001010011100100100000110011000100101011101110101000011010111101111122111211212222112221121111121221112222222211111211121212211212222112221111111111111111111", "positions_angstrom": [[2.293, 9.936, 7.01], [8.05, 0.338, 9.385], [6.696, 0.682, 11.838], [2.747, 5.453, 10.625], [10.026, 10.475, 7.216], [9.429, 8.236, 10.962], [7.614, 9.796, 5.907], [3.198, 8.731, 6.416], [0.568, 2.601, 8.484], [5.867, 0.732, 13.19], [9.346, 1.275, 5.119], [1.338, 4.665, 10.722], [1.461, 1.271, 8.491], [9.196, 4.045, 5.25], [4.822, 5.319, 14.081], [6.644, 6.321, 9.596], [1.404, 8.944, 11.81], [6.15, 9.936, 8.062], [1.002, 10.329, 7.91], [6.582, 3.017, 16.776], [3.392, 6.002, 7.292], [3.493, 7.612, 7.569], [1.856, 10.488, 13.869], [0.441, 7.893, 5.616], [5.853, 1.203, 6.101], [0.282, 7.858, 7.257], [1.754, 5.787, 7.359], [6.083, 5.442, 6.558], [10.061, 0.273, 11.106], [5.692, 0.528, 10.559], [0.398, 6.431, 8.068], [9.341, 2.633, 6.039], [8.007, 5.535, 10.058], [4.138, 3.234, 10.456], [2.081, 8.043, 5.344], [0.166, 2.857, 6.942], [4.703, 9.292, 5.934], [4.059, 4.757, 9.905], [6.062, 10.117, 6.446], [10.09, 9.16, 5.035], [2.064, 5.278, 14.444], [6.029, 2.026, 8.562], [3.599, 5.061, 15.092], [9.2, 10.286, 5.81], [0.799, 9.404, 9.258], [1.245, 3.804, 9.328], [0.228, 9.328, 10.77], [9.614, 5.577, 7.472], [7.181, 7.372, 13.264], [8.991, 1.244, 10.362], [9.749, 2.335, 9.46], [6.267, 6.156, 8.001], [4.947, 9.714, 17.037], [4.55, 5.86, 6.091], [0.056, 5.172, 11.662], [10.116, 6.56, 5.104], [7.469, 5.895, 5.785], [5.995, 3.833, 6.562], [8.076, 2.392, 7.019], [6.445, 0.572, 9.146], [2.811, 0.605, 11.498], [9.087, 5.544, 5.895], [8.673, 2.57, 14.728], [3.85, 4.76, 8.262], [3.677, 5.957, 16.454], [7.138, 2.617, 15.275], [6.874, 7.834, 10.064], [2.164, 2.918, 16.058], [6.465, 2.39, 7.044], [9.218, 0.998, 14.772], [0.473, 6.384, 9.641], [2.573, 9.877, 12.549], [5.459, 2.052, 17.431], [8.62, 0.881, 18.598], [4.985, 0.864, 20.742], [8.477, 2.125, 22.32], [8.442, 10.012, 17.053], [1.501, 6.158, 18.556], [1.262, 0.786, 18.523], [6.723, 3.276, 22.749], [3.225, 4.952, 19.08], [5.875, 9.19, 13.523], [10.223, 4.711, 21.218], [10.263, 2.207, 19.208], [4.984, 6.113, 20.736], [10.23, 0.835, 22.695], [1.474, 0.869, 20.737], [4.979, 7.373, 22.318], [5.44, 7.348, 17.782], [10.539, 7.456, 19.116], [10.232, 8.526, 22.748], [8.48, 8.841, 20.934], [4.982, 8.84, 20.929], [9.14, 3.194, 13.298], [2.32, 1.45, 16.724], [4.978, 2.125, 22.321], [6.793, 10.366, 19.052], [0.731, 0.456, 15.372], [10.17, 10.074, 19.073], [5.035, 5.534, 18.317], [10.283, 1.428, 17.045], [1.474, 2.126, 22.319], [7.318, 9.646, 11.984], [1.474, 3.593, 20.928], [1.476, 7.376, 22.314], [3.114, 10.536, 19.063], [9.698, 8.895, 15.153], [0.291, 4.214, 13.603], [6.734, 0.835, 22.692], [4.977, 3.587, 20.926], [3.226, 6.084, 22.68], [10.23, 9.963, 21.221], [8.473, 6.119, 20.737], [3.225, 4.706, 21.215], [8.474, 3.592, 20.93], [1.468, 6.116, 20.734], [6.861, 5.122, 19.122], [1.197, 2.597, 14.75], [7.927, 2.702, 17.75], [6.761, 8.554, 16.798], [0.464, 6.734, 16.761], [3.227, 8.523, 22.746], [1.126, 9.762, 16.992], [4.969, 0.526, 18.512], [5.965, 4.493, 16.795], [6.728, 6.084, 22.694], [1.404, 3.908, 17.126], [6.727, 8.525, 22.751], [3.644, 8.104, 16.621], [6.733, 9.959, 21.223], [8.485, 0.868, 20.739], [10.079, 8.481, 17.55], [9.975, 3.43, 17.6], [6.726, 4.71, 21.22], [8.19, 7.69, 18.024], [10.225, 3.277, 22.748], [3.227, 0.834, 22.688], [8.479, 7.373, 22.322], [3.226, 3.275, 22.746], [2.712, 7.634, 18.285], [5.258, 7.962, 15.171], [1.479, 8.843, 20.924], [10.224, 6.085, 22.69], [3.23, 9.959, 21.221], [2.977, 2.315, 11.403], [7.802, 8.602, 10.95], [7.149, 9.614, 15.033], [5.36, 5.606, 10.316], [8.559, 10.131, 15.395], [7.89, 1.736, 11.472], [8.729, 7.443, 14.411], [6.158, 6.396, 14.58], [1.116, 6.852, 15.041], [1.625, 3.468, 11.941], [7.566, 6.791, 15.74], [10.134, 6.236, 14.056], [9.489, 3.7, 15.63], [9.959, 4.974, 18.907], [9.445, 6.353, 10.694], [8.44, 6.148, 18.913], [3.973, 9.134, 12.842], [2.388, 8.081, 15.124], [3.567, 3.496, 15.536]]}, "run_times": ["melt and quench of 2 cells with the learned potential PET-MAD, 64 runs (163 atoms): 2,956 to 6,486 s each on 4 vCPUs (AMD EPYC).", "r²SCAN relaxation, 128 runs (163 atoms): 114 to 1,093 s each on 16 vCPUs (AMD EPYC, Intel Xeon).", "HSE06 single point, 4 runs (163 atoms): 380 to 1,127 s each on 16 vCPUs (AMD EPYC, Intel Xeon)."]}